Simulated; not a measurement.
{"title": "Dissociative adsorption, on bare Mo(110): TiCl₄ dissociates at its bond to Cl", "sort": "dissociative adsorption", "process": "Steps of this sort occur in chemical vapour and atomic layer deposition. These molecules and this surface are one of many combinations that were calculated for comparison, and need not be a working process.", "equation": "TiCl₄ → TiCl₃* + Cl*", "notation": "A star marks what is bound to the surface.", "surface": "bare Mo(110)", "molecules": ["TiCl₄, titanium tetrachloride"], "series": [{"series": "on several surfaces: TiCl₄ dissociates at its bond to Cl", "what_changes": "the surface", "here": "bare Mo(110)"}, {"series": "on bare Mo(110): MCl₄ dissociates at its bond to Cl", "what_changes": "the central atom M", "here": "Ti"}, {"series": "on bare Mo(110): TiL₄ dissociates at its bond to L", "what_changes": "the ligand L", "here": "Cl"}, {"series": "on bare Mo(110): TiCl₄ loses one Cl after another, the first as it arrives from the gas", "what_changes": "the number of ligands already lost", "here": 0}], "method": {"slab": "The slab was cut from the bulk crystal, with 4 atomic layers. The lowest 2 are held at the bulk's places. The cell has r²SCAN+rVV10's own lattice constants. For this record DFT relaxed all but the 32 held atoms of the slab's 64 (Mo₆₄), in a periodic cell of 10.89 by 10.89 Å at 109° (1.12 nm²) that is 27.5 Å high.", "dft": "Plane-wave PAW DFT in our DFT code, with a cutoff of 510 eV (around which the plane waves fade out), a 3×3 mesh of k-points centred on Γ, Gaussian smearing of 0.2 eV and a dipole correction. Each gas is one molecule in a box, at the same cutoff. Structures were converged on r²SCAN+rVV10's own forces, to 0.03 eV/Å unless a doubt says otherwise, by our optimiser, in which a learned potential only chooses the next point. Each energy is then a single point with a search for lower electronic states, magnetic ones included. The values in rev-vdW-DF2 and RPBE are such single points on r²SCAN+rVV10's structures, and not those methods' own minima or saddles. RPBE has no dispersion term, so can put a state that dispersion binds, as it does a large adsorbed molecule, far too high.", "search": "Paths were searched with the potential PET-MAD (PET-MAD-S 1.6, learned from r²SCAN without spin), with D3(BJ) added. From 6 choices of reacting atoms it relaxed 273 poses with the bonds half made, tried to climb from 35 of them to saddles, and drove the bonds from 20 other starts, and found 24 paths, repeats included. The choices were of these sorts: over one Mo atom; with the molecule's Ti brought to a Mo atom bonded to ten Mo, and its Cl to a Mo atom bonded to ten Mo; with only the ligand brought to a Mo atom bonded to ten Mo. A second learned potential made 168 further searches for saddles and relaxed 200 poses of the adsorbed gas. One of the lowest paths was then tried in DFT. A lower path, or another reaction altogether, may exist. Any barrier between the gas and the path's start wasn't searched for in DFT.", "zero_point_terms": "They are harmonic, from the vibrations of 6 atoms at and around the reacting bonds, with all the others held. Each is for r²SCAN+rVV10's own states, and needn't suit a method whose value is between others.", "warnings": "The optimiser's points go through the program's interface for dynamics, which can warn of a trajectory's energy whenever the search jumps to an unrelated structure. A real change of electronic state at a given structure shows against its single point, and is then listed as a doubt."}, "known_errors": ["This sort of step missed our check against measurements. Against 10 barriers from the gas to the dissociation of H₂, CH₄ and NH₃ on elemental metals, derived from experiments, r²SCAN+rVV10 was off by 0.34 eV on average (55% of their mean size), and too low in 9. Of 24 differences over 0.3 eV between those cases, r²SCAN+rVV10 had the right sign in 24, and was off by 0.26 eV (35%) on average. Most of the references are for a rigid face, where ours relaxes. That of H₂ on Ru is on the way in from the gas, where ours is a later saddle. No precursor was checked.", "In 97 random steps of this kind, searched with one potential, a second search with twice the tries found a path more than 0.1 eV lower, or one with no barrier, in 16, where barriers averaged 0.9 eV. Three slower ones hadn't ended, and neither search can find a mechanism that wasn't among its routes.", "On our structures, mostly of non-metals, VASP's single points repeated 133 of r²SCAN+rVV10's barriers to 0.008 eV on average (1% of their mean size), and 159 reaction energies to 0.012 eV (1%). A finer k-mesh moved such values by under 0.01 eV on average (under 1%), and by 0.17 eV at most.", "Energies are electronic ones, extrapolated to no smearing, with no zero-point, thermal or entropy terms and no spin–orbit coupling. They hold for this slab and coverage, and the slab's size wasn't varied for this case."], "reacting_bonds": {"site_and_mechanism": "with only the ligand brought to a Mo atom bonded to ten Mo", "bonds_to_break": ["Ti65–Cl66"], "pairs_that_the_search_drew_together": ["Cl66–Mo52"]}, "outcome": "No barrier was found along this path. DFT followed it downhill to the reacted state. It starts 0.29 eV below the reactants apart, with the gas's nearest atom 4.0 Å from one of the surface's. The gas can also stay whole, as the adsorbed complex, and the barrier from that is unknown.", "values": [{"quantity": "barrier from the path's start to its end", "definition": "No saddle was found, in r²SCAN+rVV10. The other methods didn't test that.", "eV": {"r²SCAN+rVV10": 0.0}}, {"quantity": "adsorption energy", "definition": "The energy of the adsorbed complex less that of the reactants apart. It's negative where the gas binds, before it reacts. Only places near the reacting sites were searched.", "eV": {"r²SCAN+rVV10": -3.96, "rev-vdW-DF2": -3.57, "RPBE": -1.68}, "agreement": "The slab's 2 methods with dispersion agree on the sign, and span 0.39 eV, or 10% of r²SCAN+rVV10's value. RPBE, without dispersion, has the same sign as r²SCAN+rVV10.", "zero_point_term_to_add_eV": {"r²SCAN+rVV10": 0.0}}, {"quantity": "reaction energy", "definition": "The energy of the path's end less that of the reactants apart. It's negative where the step releases energy. The product is the minimum in which this path ends, and may not be the lowest.", "eV": {"r²SCAN+rVV10": -3.61, "rev-vdW-DF2": -3.23, "RPBE": -1.55}, "agreement": "The slab's 2 methods with dispersion agree on the sign, and span 0.38 eV, or 11% of r²SCAN+rVV10's value. RPBE, without dispersion, has the same sign as r²SCAN+rVV10.", "zero_point_term_to_add_eV": {"r²SCAN+rVV10": 0.01}}, {"quantity": "reaction energy to the lowest product found", "definition": "The same equation's energy, to the lowest product of a separate search over sites and conformers, which a learned potential proposed and DFT relaxed. No path to that product was calculated. This case's series take this value. Its route or site, before it relaxed: with only the ligand brought to a Mo atom bonded to ten Mo. In it Ti65 is bonded to Cl66, Cl69, Cl68, Mo55, Mo51 and Mo56; Cl67 is bonded to Mo52, Mo64 and Mo49.", "eV": {"r²SCAN+rVV10": -3.95, "rev-vdW-DF2": -3.55, "RPBE": -1.69}, "agreement": "The slab's 2 methods with dispersion agree on the sign, and span 0.40 eV, or 10% of r²SCAN+rVV10's value. RPBE, without dispersion, has the same sign as r²SCAN+rVV10."}], "notes": ["DFT's first path had no barrier, and ended on the surface, before anything left, at -3.61 eV from the reactants apart in r²SCAN+rVV10. It then tried the proposed paths whose products the potential put lower. That gave a path whose saddles and end reach -4.02 eV, and whose last energy, with any further reactions, is -4.16 eV. It was less sound or not clearly better, so this record gives the first. The first's last energy is -3.61 eV."], "states": {"about": "All of these are r²SCAN+rVV10's, unless a key names another method. An atom's number is its place in the cell, and a bonded neighbour is any atom within about 1.3 times the sum of the covalent radii, which at a saddle can be a mere contact. Energies count from the surface before the step, with any arriving gas far away. Where a molecule has no bound empty level, its LUMO is a state of its box. A d band's centre is taken from 10 eV below the Fermi level to 5 eV above. The dipole is the whole cell's, and is positive where its positive end is on top.", "in_order": [{"state": "the surface before the step", "is": "a minimum", "bonded_neighbours_Å": {"Mo52": "10 Mo at 2.65 to 3.14"}, "bader_charges_e": {"Mo52": -0.07}, "work_function_eV": 4.74, "d_band_centres_from_the_fermi_level_eV": {"Mo52": -0.34}, "dipole_e_Å": 0.08}, {"state": "the arriving gas", "is": "a molecule of TiCl₄", "lengths_Å": {"Ti65–Cl66": 2.17}, "bonded_neighbours_Å": {"Ti65": "Cl69 2.17, Cl67 2.17, Cl68 2.17, Cl66 2.17", "Cl66": "Ti65 2.17"}, "bader_charges_e": {"Ti65": 2.03, "Cl66": -0.51}, "homo_lumo_gap_eV": {"r²SCAN+rVV10": 4.07}}, {"state": "the adsorbed complex", "is": "a minimum off the path, the lowest that was found with the gas whole, which may lie at another site", "energy_eV": -3.96, "lengths_Å": {"Ti65–Cl66": 2.38, "Ti65–Mo52": 2.56, "Ti65–Mo49": 2.56}, "bonded_neighbours_Å": {"Mo49": "Cl69 2.53, Ti65 2.56, 10 Mo at 2.61 to 3.19", "Mo52": "Cl67 2.53, Ti65 2.56, 10 Mo at 2.61 to 3.19", "Ti65": "Cl68 2.38, Cl66 2.38, Cl67 2.60, Cl69 2.60, Mo52 2.56, Mo49 2.56, Mo53 3.26, Mo64 3.26", "Cl66": "Ti65 2.38, Mo64 2.55"}, "bader_charges_e": {"Mo49": 0.02, "Mo52": 0.02, "Ti65": 1.42, "Cl66": -0.67, "sum over the atoms from the gas": -1.28}, "work_function_eV": 4.44, "dipole_e_Å": 0.24, "other_bonds_since_the_reactants": "Mo49–Ti65, Mo49–Cl69, Mo50–Cl69, Mo51–Cl67, Mo52–Ti65, Mo52–Cl67, Mo53–Ti65, Mo53–Cl68 and 4 more formed"}, {"state": "the path's start", "is": "no minimum, but the point from which DFT's free relaxation began, as the potential's search placed it", "energy_eV": -0.29, "lengths_Å": {"Ti65–Cl66": 2.19, "Cl66–Mo52": 3.99}}, {"state": "the path's end", "is": "a minimum", "energy_eV": -3.61, "lengths_Å": {"Ti65–Cl66": 3.15, "Cl66–Mo52": 2.58}, "bonded_neighbours_Å": {"Mo52": "Cl66 2.58, Ti65 2.61, 10 Mo at 2.70 to 3.21", "Ti65": "Cl68 2.25, Cl69 2.34, Cl67 2.40, Mo52 2.61, Mo63 2.84, Mo51 3.03, Mo64 3.13", "Cl66": "Mo56 2.48, Mo53 2.53, Mo52 2.58"}, "bader_charges_e": {"Mo52": -0.04, "Ti65": 1.52, "Cl66": -0.64, "sum over the atoms from the gas": -1.08}, "work_function_eV": 4.96, "dipole_e_Å": -0.08, "other_bonds_since_the_reactants": "Mo51–Ti65, Mo51–Cl69, Mo52–Ti65, Mo53–Cl66, Mo56–Cl66, Mo59–Cl67, Mo63–Ti65, Mo63–Cl67 and 2 more formed"}]}, "structures": {"about": "Positions in Å of the reacting groups and the atoms that hold them, with the vacuum along +z. The slab is periodic in its plane, so two bonded atoms may be printed a cell apart. The minima and saddles are r²SCAN+rVV10's.", "the path's start": "Mo51 5.44 0.00 12.59; Mo52 4.54 2.57 12.60; Mo53 6.36 5.13 12.59; Mo56 7.26 2.57 12.59; Mo59 0.00 0.00 12.59; Mo63 2.72 0.01 12.59; Mo64 1.82 2.56 12.59; Ti65 3.78 2.45 18.33; Cl66 4.78 3.20 16.53; Cl67 2.06 1.28 17.69; Cl68 3.12 4.12 19.57; Cl69 5.15 1.21 19.48", "the path's end": "Mo51 5.43 -0.01 12.73; Mo52 4.54 2.61 12.65; Mo53 6.31 5.16 12.60; Mo56 7.35 2.53 12.60; Mo59 -0.03 0.03 12.59; Mo63 2.76 -0.06 12.61; Mo64 1.83 2.57 12.65; Ti65 3.76 1.40 14.83; Cl66 6.09 3.50 14.50; Cl67 1.45 0.75 14.67; Cl68 3.42 2.80 16.56; Cl69 5.59 0.02 15.24"}, "run_times": ["search for the step's paths with the learned potential PET-MAD and D3(BJ) (69 atoms): 870 s on 16 vCPUs (Intel Xeon).", "first guesses at the step's saddles with the learned potential PET-MAD and D3(BJ) (69 atoms): 156 s on 16 vCPUs (AMD EPYC).", "searches for saddles and their ends with a learned potential, and not DFT, 3 runs (69 atoms): 18 to 50 s each on one shared H100.", "turning groups about their bonds, with no energies: 2 s on 4 vCPUs (AMD EPYC).", "relaxations with a learned potential, and not DFT, 2 runs (69 atoms): 29 to 48 s each on one shared H100.", "checks of the proposed structures with the learned potential PET-MAD and D3(BJ), 2 runs (69 atoms): 16 to 43 s each on 8 vCPUs (AMD EPYC).", "r²SCAN+rVV10 relaxation in our DFT code, with the learned potential PET-MAD choosing the steps, 18 runs (64 to 69 atoms): 86 to 605 s each on 16 vCPUs (AMD EPYC).", "r²SCAN+rVV10 single point in our DFT code, with a search for lower electronic states, 23 runs (64 to 69 atoms): 506 to 2,597 s each on 16 vCPUs (AMD EPYC, Intel Xeon).", "r²SCAN+rVV10 relaxation of a molecule in our DFT code, with the learned potential PET-MAD choosing the steps (5 atoms): 15 s on 8 vCPUs (AMD EPYC).", "r²SCAN+rVV10 single point of a molecule in our DFT code, with a search for lower electronic states (5 atoms): 28 s on 8 vCPUs (AMD EPYC).", "r²SCAN+rVV10 search for saddles and their ends in our DFT code, with the learned potential PET-MAD choosing the steps, 2 runs (69 atoms): 700 to 8,330 s each on 16 vCPUs (AMD EPYC).", "search for the lowest product with the learned potential PET-MAD and D3(BJ) (69 atoms): 150 s on 16 vCPUs (Intel Xeon).", "rev-vdW-DF2 single point in our DFT code, with a search for lower electronic states, 4 runs (64 to 69 atoms): 292 to 409 s each on 16 vCPUs (AMD EPYC).", "RPBE single point in our DFT code, with a search for lower electronic states, 4 runs (64 to 69 atoms): 344 to 395 s each on 16 vCPUs (AMD EPYC).", "rev-vdW-DF2 single point of a molecule in our DFT code, with a search for lower electronic states (5 atoms): 15 s on 8 vCPUs (AMD EPYC).", "RPBE single point of a molecule in our DFT code, with a search for lower electronic states (5 atoms): 8 s on 8 vCPUs (AMD EPYC).", "rev-vdW-DF2 single points on 2 structures in our DFT code, with a search for lower electronic states (69 atoms): 744 s on 16 vCPUs (AMD EPYC).", "RPBE single points on 2 structures in our DFT code, with a search for lower electronic states (69 atoms): 1,026 s on 16 vCPUs (AMD EPYC).", "r²SCAN+rVV10 force constants by finite differences in our DFT code, 7 runs (64 to 69 atoms): 215 to 1,294 s each on 16 vCPUs (AMD EPYC).", "r²SCAN+rVV10 force constants by finite differences in our DFT code (5 atoms): 82 s on 8 vCPUs (AMD EPYC).", "rev-vdW-DF2 single points on 3 structures in our DFT code, with a search for lower electronic states (69 atoms): 884 s on 16 vCPUs (AMD EPYC).", "RPBE single points on 3 structures in our DFT code, with a search for lower electronic states (69 atoms): 981 s on 16 vCPUs (AMD EPYC)."]}